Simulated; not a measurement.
{"formula": "Sr3SiO", "space_group": "Pnma", "property": "shifts of the vibrations at Γ with pressure", "method": {"name": "harmonic modes at Γ, from force constants by displacements in r²SCAN+rVV10, in cells with 2% less and more volume, with the shape and atoms relaxed", "program": "The DFT code, with our own scripts for the modes and their slopes", "known_error": "In our tests on 14 insulators without moments, half of 62 measured slopes, all under 10 cm⁻¹ per GPa, were met within 0.4, and nine in ten within 1.1."}, "notes": ["A Grüneisen parameter is −d ln ν/d ln V, and a slope is that times the frequency over the bulk modulus, both at zero pressure and 0 K.", "Under 50 cm⁻¹ neither a Grüneisen parameter nor a slope counts as a value, since a small error in the forces can change them much.", "In our tests, two codes' Grüneisen parameters differed by up to 0.15 for lines above 170 cm⁻¹, and mostly by up to 0.4 for those from 90 to 150, and none under 90 was compared. For a line near 90 cm⁻¹ that pressure softens fast, they were −5.9 and −4.4.", "Polar modes are taken at their transverse frequencies."], "caution": "The crystal's structure or ground state is in some doubt; see the notes after the results.", "structure": {"cell": {"a": 7.099, "b": 10.046, "c": 7.103}, "sites": [["Sr", "4c", 0.0069, 0.25, 0.0559], ["Sr", "8d", 0.2237, 0.0289, 0.7234], ["Si", "4c", 0.4811, 0.25, -0.0042], ["O", "4a", 0, 0, 0]], "relaxed_in": "r²SCAN+rVV10", "starting_structure": "a measured one from the Crystallography Open Database"}, "values": {"highest_mode_slope_cm-1_per_GPa": 9.6, "highest_mode_gruneisen_parameter": 1.33, "least_gruneisen_parameter_of_modes_from_50_cm-1": -0.2, "modes": [{"frequency_cm-1": 32, "symmetry": "B2g", "allowed_in": "Raman", "gruneisen_parameter": null, "slope_cm-1_per_GPa": null, "kinetic_energy_and_motion": "Sr 100%"}, {"frequency_cm-1": 35, "symmetry": "Ag", "allowed_in": "Raman", "gruneisen_parameter": null, "slope_cm-1_per_GPa": null, "kinetic_energy_and_motion": "Sr 98%"}, {"frequency_cm-1": 37, "symmetry": "B1g", "allowed_in": "Raman", "gruneisen_parameter": null, "slope_cm-1_per_GPa": null, "kinetic_energy_and_motion": "Sr 99%"}, {"frequency_cm-1": 54, "symmetry": "Ag", "allowed_in": "Raman", "gruneisen_parameter": 0.6, "slope_cm-1_per_GPa": 0.6, "kinetic_energy_and_motion": "Sr 95%"}, {"frequency_cm-1": 58, "symmetry": "Au", "allowed_in": "neither Raman nor infrared", "gruneisen_parameter": 0.6, "slope_cm-1_per_GPa": 0.6, "kinetic_energy_and_motion": "Sr 93%"}, {"frequency_cm-1": 66, "symmetry": "B2u", "allowed_in": "infrared", "gruneisen_parameter": 0.7, "slope_cm-1_per_GPa": 0.9, "kinetic_energy_and_motion": "Sr 97%"}, {"frequency_cm-1": 77, "symmetry": "B3u", "allowed_in": "infrared", "gruneisen_parameter": -0.2, "slope_cm-1_per_GPa": -0.3, "kinetic_energy_and_motion": "Sr 98%"}, {"frequency_cm-1": 81, "symmetry": "Au", "allowed_in": "neither Raman nor infrared", "gruneisen_parameter": 0.3, "slope_cm-1_per_GPa": 0.5, "kinetic_energy_and_motion": "Sr 95%"}, {"frequency_cm-1": 89, "symmetry": "B1u", "allowed_in": "infrared", "gruneisen_parameter": 0.7, "slope_cm-1_per_GPa": 1.2, "kinetic_energy_and_motion": "Sr 95%"}, {"frequency_cm-1": 89, "symmetry": "Ag", "allowed_in": "Raman", "gruneisen_parameter": 0.3, "slope_cm-1_per_GPa": 0.6, "kinetic_energy_and_motion": "Sr 98%"}, {"frequency_cm-1": 90, "symmetry": "B1u", "allowed_in": "infrared", "gruneisen_parameter": 0.3, "slope_cm-1_per_GPa": 0.5, "kinetic_energy_and_motion": "Sr 99%"}, {"frequency_cm-1": 93, "symmetry": "B1g", "allowed_in": "Raman", "gruneisen_parameter": 0.6, "slope_cm-1_per_GPa": 1.1, "kinetic_energy_and_motion": "Sr 97%"}, {"frequency_cm-1": 95, "symmetry": "B3g", "allowed_in": "Raman", "gruneisen_parameter": 0.6, "slope_cm-1_per_GPa": 1.1, "kinetic_energy_and_motion": "Sr 99%"}, {"frequency_cm-1": 98, "symmetry": "B2g", "allowed_in": "Raman", "gruneisen_parameter": 0.5, "slope_cm-1_per_GPa": 0.9, "kinetic_energy_and_motion": "Sr 89%"}, {"frequency_cm-1": 103, "symmetry": "B1u", "allowed_in": "infrared", "gruneisen_parameter": 0.8, "slope_cm-1_per_GPa": 1.6, "kinetic_energy_and_motion": "Sr 96%"}, {"frequency_cm-1": 104, "symmetry": "B3u", "allowed_in": "infrared", "gruneisen_parameter": 1.1, "slope_cm-1_per_GPa": 2.2, "kinetic_energy_and_motion": "Sr 92%"}, {"frequency_cm-1": 116, "symmetry": "B3g", "allowed_in": "Raman", "gruneisen_parameter": 2.8, "slope_cm-1_per_GPa": 6.3, "kinetic_energy_and_motion": "Sr 100%"}, {"frequency_cm-1": 116, "symmetry": "B1g", "allowed_in": "Raman", "gruneisen_parameter": 2.9, "slope_cm-1_per_GPa": 6.4, "kinetic_energy_and_motion": "Sr 100%"}, {"frequency_cm-1": 118, "symmetry": "Ag", "allowed_in": "Raman", "gruneisen_parameter": 2.6, "slope_cm-1_per_GPa": 6.0, "kinetic_energy_and_motion": "Sr 100%"}, {"frequency_cm-1": 125, "symmetry": "B3u", "allowed_in": "infrared", "gruneisen_parameter": 1.2, "slope_cm-1_per_GPa": 2.9, "kinetic_energy_and_motion": "Sr 91%"}, {"frequency_cm-1": 138, "symmetry": "Au", "allowed_in": "neither Raman nor infrared", "gruneisen_parameter": 0.9, "slope_cm-1_per_GPa": 2.4, "kinetic_energy_and_motion": "Sr 95%"}, {"frequency_cm-1": 139, "symmetry": "B2g", "allowed_in": "Raman", "gruneisen_parameter": 1.1, "slope_cm-1_per_GPa": 3.1, "kinetic_energy_and_motion": "Sr 91%"}, {"frequency_cm-1": 144, "symmetry": "B3g", "allowed_in": "Raman", "gruneisen_parameter": 0.6, "slope_cm-1_per_GPa": 1.7, "kinetic_energy_and_motion": "Sr 99%"}, {"frequency_cm-1": 144, "symmetry": "B3u", "allowed_in": "infrared", "gruneisen_parameter": 1.6, "slope_cm-1_per_GPa": 4.4, "kinetic_energy_and_motion": "Si 72%, Sr 27%"}, {"frequency_cm-1": 145, "symmetry": "Ag", "allowed_in": "Raman", "gruneisen_parameter": 0.9, "slope_cm-1_per_GPa": 2.6, "kinetic_energy_and_motion": "Sr 87%"}, {"frequency_cm-1": 150, "symmetry": "B2u", "allowed_in": "infrared", "gruneisen_parameter": 1.1, "slope_cm-1_per_GPa": 3.3, "kinetic_energy_and_motion": "Sr 80%, Si 18%"}, {"frequency_cm-1": 153, "symmetry": "Au", "allowed_in": "neither Raman nor infrared", "gruneisen_parameter": 1.0, "slope_cm-1_per_GPa": 2.9, "kinetic_energy_and_motion": "Sr 80%, Si 17%"}, {"frequency_cm-1": 155, "symmetry": "B1g", "allowed_in": "Raman", "gruneisen_parameter": 2.0, "slope_cm-1_per_GPa": 5.9, "kinetic_energy_and_motion": "Sr 88%"}, {"frequency_cm-1": 155, "symmetry": "Ag", "allowed_in": "Raman", "gruneisen_parameter": 1.2, "slope_cm-1_per_GPa": 3.7, "kinetic_energy_and_motion": "Si 82%, Sr 18%"}, {"frequency_cm-1": 156, "symmetry": "B2g", "allowed_in": "Raman", "gruneisen_parameter": 0.6, "slope_cm-1_per_GPa": 1.8, "kinetic_energy_and_motion": "Sr 92%"}, {"frequency_cm-1": 162, "symmetry": "B1u", "allowed_in": "infrared", "gruneisen_parameter": 1.8, "slope_cm-1_per_GPa": 5.6, "kinetic_energy_and_motion": "Si 75%, Sr 23%"}, {"frequency_cm-1": 165, "symmetry": "B2u", "allowed_in": "infrared", "gruneisen_parameter": 1.3, "slope_cm-1_per_GPa": 4.0, "kinetic_energy_and_motion": "Si 60%, Sr 39%"}, {"frequency_cm-1": 167, "symmetry": "B2g", "allowed_in": "Raman", "gruneisen_parameter": 1.1, "slope_cm-1_per_GPa": 3.7, "kinetic_energy_and_motion": "Si 79%, Sr 21%"}, {"frequency_cm-1": 167, "symmetry": "B3u", "allowed_in": "infrared", "gruneisen_parameter": 1.1, "slope_cm-1_per_GPa": 3.5, "kinetic_energy_and_motion": "Sr 89%"}, {"frequency_cm-1": 168, "symmetry": "B2u", "allowed_in": "infrared", "gruneisen_parameter": 1.1, "slope_cm-1_per_GPa": 3.5, "kinetic_energy_and_motion": "Sr 90%"}, {"frequency_cm-1": 171, "symmetry": "B1u", "allowed_in": "infrared", "gruneisen_parameter": 1.08, "slope_cm-1_per_GPa": 3.6, "kinetic_energy_and_motion": "Sr 85%"}, {"frequency_cm-1": 181, "symmetry": "Au", "allowed_in": "neither Raman nor infrared", "gruneisen_parameter": 1.31, "slope_cm-1_per_GPa": 4.6, "kinetic_energy_and_motion": "Si 72%, Sr 27%"}, {"frequency_cm-1": 187, "symmetry": "B3g", "allowed_in": "Raman", "gruneisen_parameter": 1.1, "slope_cm-1_per_GPa": 4.0, "kinetic_energy_and_motion": "Si 99%"}, {"frequency_cm-1": 200, "symmetry": "B2g", "allowed_in": "Raman", "gruneisen_parameter": 1.12, "slope_cm-1_per_GPa": 4.3, "kinetic_energy_and_motion": "Si 87%"}, {"frequency_cm-1": 203, "symmetry": "B1u", "allowed_in": "infrared", "gruneisen_parameter": 1.15, "slope_cm-1_per_GPa": 4.5, "kinetic_energy_and_motion": "Si 85%"}, {"frequency_cm-1": 206, "symmetry": "Ag", "allowed_in": "Raman", "gruneisen_parameter": 1.27, "slope_cm-1_per_GPa": 5.0, "kinetic_energy_and_motion": "Si 97%"}, {"frequency_cm-1": 208, "symmetry": "B2g", "allowed_in": "Raman", "gruneisen_parameter": 1.5, "slope_cm-1_per_GPa": 6.0, "kinetic_energy_and_motion": "Sr 93%"}, {"frequency_cm-1": 211, "symmetry": "B3u", "allowed_in": "infrared", "gruneisen_parameter": 1.42, "slope_cm-1_per_GPa": 5.8, "kinetic_energy_and_motion": "Si 87%"}, {"frequency_cm-1": 228, "symmetry": "B3g", "allowed_in": "Raman", "gruneisen_parameter": 1.36, "slope_cm-1_per_GPa": 6.0, "kinetic_energy_and_motion": "Sr 100%"}, {"frequency_cm-1": 231, "symmetry": "B1g", "allowed_in": "Raman", "gruneisen_parameter": 0.94, "slope_cm-1_per_GPa": 4.2, "kinetic_energy_and_motion": "Si 83%, Sr 17%"}, {"frequency_cm-1": 273, "symmetry": "B2u", "allowed_in": "infrared", "gruneisen_parameter": 2.2, "slope_cm-1_per_GPa": 11.6, "kinetic_energy_and_motion": "O 95%; stretches Sr–O"}, {"frequency_cm-1": 276, "symmetry": "Au", "allowed_in": "neither Raman nor infrared", "gruneisen_parameter": 2.28, "slope_cm-1_per_GPa": 12.2, "kinetic_energy_and_motion": "O 95%; stretches Sr–O"}, {"frequency_cm-1": 277, "symmetry": "B1u", "allowed_in": "infrared", "gruneisen_parameter": 2.19, "slope_cm-1_per_GPa": 11.7, "kinetic_energy_and_motion": "O 94%; stretches Sr–O"}, {"frequency_cm-1": 277, "symmetry": "B3u", "allowed_in": "infrared", "gruneisen_parameter": 2.12, "slope_cm-1_per_GPa": 11.4, "kinetic_energy_and_motion": "O 93%; stretches Sr–O"}, {"frequency_cm-1": 280, "symmetry": "Au", "allowed_in": "neither Raman nor infrared", "gruneisen_parameter": 2.26, "slope_cm-1_per_GPa": 12.2, "kinetic_energy_and_motion": "O 95%; stretches Sr–O"}, {"frequency_cm-1": 282, "symmetry": "B2u", "allowed_in": "infrared", "gruneisen_parameter": 2.04, "slope_cm-1_per_GPa": 11.1, "kinetic_energy_and_motion": "O 95%; stretches Sr–O"}, {"frequency_cm-1": 343, "symmetry": "B1u", "allowed_in": "infrared", "gruneisen_parameter": 1.81, "slope_cm-1_per_GPa": 12.0, "kinetic_energy_and_motion": "O 96%; stretches Sr–O"}, {"frequency_cm-1": 347, "symmetry": "B3u", "allowed_in": "infrared", "gruneisen_parameter": 1.82, "slope_cm-1_per_GPa": 12.2, "kinetic_energy_and_motion": "O 94%; stretches Sr–O"}, {"frequency_cm-1": 347, "symmetry": "Au", "allowed_in": "neither Raman nor infrared", "gruneisen_parameter": 1.81, "slope_cm-1_per_GPa": 12.2, "kinetic_energy_and_motion": "O 100%; stretches Sr–O"}, {"frequency_cm-1": 348, "symmetry": "B1u", "allowed_in": "infrared", "gruneisen_parameter": 1.67, "slope_cm-1_per_GPa": 11.2, "kinetic_energy_and_motion": "O 99%; stretches Sr–O"}, {"frequency_cm-1": 350, "symmetry": "B2u", "allowed_in": "infrared", "gruneisen_parameter": 1.87, "slope_cm-1_per_GPa": 12.7, "kinetic_energy_and_motion": "O 99%; stretches Sr–O"}, {"frequency_cm-1": 374, "symmetry": "B3u", "allowed_in": "infrared", "gruneisen_parameter": 1.33, "slope_cm-1_per_GPa": 9.6, "kinetic_energy_and_motion": "O 96%; stretches Sr–O"}], "bulk_modulus_GPa": 52, "percent_change_of_axes_for_1_percent_of_volume": {"a": 0.38, "b": 0.34, "c": 0.29}}, "ground_state": {"method": "r²SCAN+rVV10", "program": "dft", "energy_above_hull_meV_per_atom": 0, "magnetic_order": "none"}, "notes_on_the_results": {"notes": ["A separate calculation of its harmonic spectrum, by frozen waves, found no imaginary mode at its own wavevectors.", "The remaining notes are on the crystal's structure and ground state.", "In r²SCAN+rVV10, a gap as narrow as this crystal's is often half the real one, or less."]}, "run_times": {"this_property": ["r²SCAN+rVV10 relaxation in a fixed cell, 6 runs (20 atoms, 72 k-points): from 15 s (1 step) to 28 s (3 steps) on 16 vCPUs (AMD EPYC), summing to 2.1 min.", "r²SCAN+rVV10 finite-difference Γ-point phonons with their ground state, 4 runs (20 atoms): from 4.0 min (72 k-points) to 21 min (294 k-points) on 16 vCPUs (AMD EPYC), summing to 54 min.", "Together these used 15 vCPU-hours."]}}